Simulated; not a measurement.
{"formula": "Ca5Pd2Ga", "space_group": "I4/mcm", "property": "relaxed structure and formation energy", "method": {"name": "r²SCAN", "program": "dft", "known_error": "On alloys and other crystals with few anions or none in our tests, it missed measured formation enthalpies by 0.05 eV per atom and volumes by 1.5% on average. Its competing phases and elements may have used any of our builds. Put on one zero, their energies agreed within 0.13 meV per atom in nine of ten, but about one magnetic run in fifty ended in another state."}, "notes": ["A learned potential took the relaxation's first steps, and DFT finished it. No distortion of lower symmetry was looked for, except any that an order of spins or orbitals brings, so the crystal may be unstable against one.", "The hull is built from a list of measured and predicted phases of these elements, in the same method. Most of those were relaxed by a learned potential and then loosely by DFT, which in a few left the potential's cell as it was.", "In our tests the cohesive energies of 22 transition metals missed by 0.4 eV per atom on average, and a compound carries its elements' errors in proportion.", "The states at the Fermi level are averaged over about 0.1 eV.", "A label such as Ca1 counts that element's sites, in the structure's order.", "The formation energy is relative to fcc Ca, fcc Pd (ferromagnetic in r²SCAN, unlike the real metal; the moments lower that metal by about 10 meV per Pd atom) and α-Ga.", "Our list of phases has no other structure of this formula, so none was compared."], "structure": {"cell": {"a": 7.779, "c": 14.318}, "sites": [["Ca", "4c", 0, 0, 0], ["Ca", "16l", 0.1715, 0.6715, 0.1398], ["Pd", "8h", 0.376, 0.876, 0], ["Ga", "4a", 0, 0, 0.25]], "relaxed_in": "r²SCAN", "before_relaxation": {"source": "a calculated one from the Alexandria database", "space_group": "I4/mcm", "cell": {"a": 7.821, "c": 14.328}, "sites": [["Ca", "4c", 0, 0, 0], ["Ca", "16l", 0.1695, 0.6695, 0.1403], ["Pd", "8h", 0.3736, 0.8736, 0], ["Ga", "4a", 0, 0, 0.25]]}}, "values": {"formation_energy_eV_per_atom": -0.56, "energy_above_hull_meV_per_atom": 0, "cohesive_energy_eV_per_atom": 3.24, "band_gap_eV": 0.0, "states_at_fermi_level_per_eV_per_atom": 0.27, "unenhanced_sommerfeld_coefficient_mJ_per_K2_per_mol_of_atoms": 0.63, "density_g_per_cm3": 3.7, "volume_Å3_per_atom": 27.07, "magnetic_order": "none", "dimensions_of_bonding": 3, "is_polar": false, "nearest_neighbours_Å": {"Pd–Pd": 2.73, "Ca–Pd": 3.01, "Ca–Ga": 3.29}, "neighbours": {"Ca1": "4 Pd at 3.08 Å, 8 Ca at 3.51 Å and 2 Ga at 3.58 Å", "Ca2": "3 Pd (1 at 3.01 and 2 at 3.07 Å), 2 Ga at 3.29 Å and 4 Ca (2 at 3.51, 1 at 3.60 and 1 at 3.77 Å)", "Pd": "1 Pd at 2.73 Å and 8 Ca (2 at 3.01, 4 at 3.07 and 2 at 3.08 Å)", "Ga": "10 Ca (8 at 3.29 and 2 at 3.58 Å)"}, "lowest_mixture_of_other_formulas": [{"formula": "Ca5Pd2", "space_group": "C2/c", "share_of_atoms": 0.561, "formation_energy_eV_per_atom": -0.484, "structure_is_from": "the Materials Project"}, {"formula": "Ca3Pd2Ga2", "space_group": "Pbcm", "share_of_atoms": 0.314, "formation_energy_eV_per_atom": -0.744, "structure_is_from": "the Materials Project"}, {"formula": "Ca28Ga11", "space_group": "Imm2", "share_of_atoms": 0.125, "formation_energy_eV_per_atom": -0.362, "structure_is_from": "the Materials Project"}], "energy_above_that_mixture_meV_per_atom": -9}, "notes_on_the_results": {"notes": ["The relaxed crystal is itself among the listed phases, one from Alexandria.", "No moments survive from a start with parallel spins.", "Its electrons could fill whole bands, but these overlap the next by at least 0.81 eV."]}, "run_times": {"relaxation_and_ground_state": ["The learned potential PET-MAD, first guess at the structure, which DFT may not use (16 atoms): 18 s on 4 vCPUs (AMD EPYC).", "r²SCAN single point, 4 runs (16 atoms): from 10 s (75 k-points, light settings) to 23 s (3×3×3 k-mesh, spin-polarised) on 4 vCPUs (AMD EPYC), summing to 69 s.", "r²SCAN relaxation (16 atoms, 5×5×5 k-mesh, 5 steps): 11 s on 16 vCPUs (AMD EPYC).", "r²SCAN single point with band energies (16 atoms, 5×5×5 k-mesh, bands at 70 k-points): 11 s on 16 vCPUs (AMD EPYC).", "Together these used 12 vCPU-minutes."]}}